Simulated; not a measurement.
{"formula": "Mn2NiRhN", "space_group": "P4/mmm", "property": "altermagnetism and spin splitting", "method": {"name": "r²SCAN", "program": "dft", "known_error": "Its classing of a given order agreed with a second analysis for all 137 antiferromagnets in our tests, so it is as sure as the calculated order and structure."}, "notes": ["The remaining notes are on the crystal's structure and ground state.", "r²SCAN can give a metal moments that are too large, or that the real one lacks, and can choose the wrong order.", "r²SCAN's large moments on Mn made several metals' volumes over 5% too large in our tests."], "values": {"is_altermagnet": false, "largest_spin_moment_within_a_sphere_μB": 3.12, "best_other_order_less_best_altermagnet_meV_per_magnetic_atom": -45}, "structure": {"cell": {"a": 3.917, "c": 3.76}, "sites": [["Mn", "2e", 0, 0.5, 0.5], ["Ni", "1a", 0, 0, 0], ["Rh", "1c", 0.5, 0.5, 0], ["N", "1b", 0, 0, 0.5]], "relaxed_in": "r²SCAN", "starting_structure": "a calculated one from the Alexandria database"}, "ground_state": {"method": "r²SCAN", "program": "dft", "energy_above_hull_meV_per_atom": 30, "magnetic_order": "antiferromagnetic"}, "notes_on_the_results": {"notes": ["In the calculated order, spins are opposed in all of the Mn–Mn pairs at 2.77 Å and in all at 3.76 Å. The real crystal's pattern can be another.", "It isn't an altermagnet, since a translation takes one spin's atoms to the other's, which makes the two spins' bands the same at every k-point. Of the orders that were searched, the best altermagnet lies 45 meV per Mn higher. That compares the best order of each sort on the structure and k-points of the search's rougher runs, and so leaves out what each gains by relaxing."]}}